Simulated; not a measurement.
{"formula": "LaPd2Sb", "space_group": "R-3m", "property": "optical response and colour of a metal", "method": {"name": "r²SCAN", "program": "dft", "known_error": "In our tests on 21 metals, its reflectance near 633 nm missed the measured one by 4 percentage points in the median, but by 19 to 28 in copper, TiN and AuAl₂, and in an earlier test by 38 in VN."}, "notes": ["The spectrum is that of independent particles, without local fields or spin–orbit coupling. The free electrons' damping isn't calculated, but taken as 0.1 eV. The transitions between bands are smeared by 0.1 eV, and their lifetimes, which would smooth peaks and dips, are left out.", "A reflectance is a flat surface's at normal incidence, and the colour is that of its mirror reflection in daylight. They and ε are means over polarisations. The film is free-standing and has that mean ε, and the sunlight is AM1.5G. The sphere is far smaller than the wavelength, and a value for a range is a mean over photon energy. The dip is the lowest clear local minimum from 390 to 750 nm, and its place is only rough.", "r²SCAN misplaces the f levels of La, so the transitions from or to them are unreliable.", "The lowest plasmon is taken as the first energy at which ε₁ rises through zero with an ε₂ under 2, or under 5 if that zero is sharp. The strongest peak of energy loss can lie far higher. Over 8 eV ε₁ often grazes zero, so the plasmon can be many eV wide, and another zero could have counted. Its energy hasn't been tested against measurement."], "structure": {"cell": {"a": 4.649, "c": 14.368}, "sites": [["La", "3a", 0, 0, 0], ["Pd", "6c", 0, 0, 0.2096], ["Sb", "3b", 0, 0, 0.5]], "relaxed_in": "r²SCAN", "starting_structure": "a calculated one from the Alexandria database"}, "values": {"unscreened_plasma_energy_of_free_electrons_eV": 4.49, "least_unscreened_plasma_energy_over_polarisations_eV": 3.35, "polarisation_of_plasmon_and_onset": "across c", "lowest_plasmon_eV": 12.06, "interband_onset_eV": null, "reflectance_percent": {"450 nm": 33, "550 nm": 32, "633 nm": 48, "650 nm": 51}, "permittivity_at_633_nm": {"ε1": -2.3, "ε2": 8.3}, "dip_in_reflectance": {"wavelength_nm": 520, "reflectance_percent": 29}, "interband_ε2": {"0.5 eV": 8.7, "0.75 eV": 25, "1 eV": 33, "1.25 eV": 20, "1.5 eV": 19, "2 eV": 7.7, "3 eV": 9.4, "5 eV": 8.4}, "plasmonic_quality_−ε1/ε2_at_633_nm": 0.28, "colour_CIELAB": {"L*": 66, "a*": 13, "b*": 4, "C*": 14}, "sunlight_absorbed_by_an_opaque_piece_percent": 48, "daylight_through_a_10_nm_film_percent": 50, "width_of_hyperbolic_range_eV": 0.0, "absorption_of_a_small_sphere_in_water_um2_per_um3": {"400 to 700 nm": 20, "700 to 1350 nm": 6.8}, "mean_interband_ε2_from_800_to_2500_nm": 23}, "ground_state": {"method": "r²SCAN", "program": "dft", "energy_above_hull_meV_per_atom": 106, "magnetic_order": "none"}, "notes_on_the_results": {"notes": ["The free electrons' plasma energy is 4.49 eV (5.0 across c and 3.3 along c). The plasmon is given for light polarised across c, where the crystal conducts best. That polarisation's ε₁ first rises through zero at 2.22 eV, but with an ε₂ of 5.7 that is too damped to count as a plasmon. The lowest zero that is sharp, or has little loss, is the plasmon at 12.06 eV.", "Up to 8 eV, the mean ε₂ of the transitions between bands has local peaks of 33 at 1.0 eV and 12 at 3.4 eV. For light polarised across c, the ε₂ of the transitions between bands is already over 1 at 0.3 eV, the lowest energy that is looked at, so no onset is given. A clear window, in which it stays under 1 just above the plasmon, is looked for only where the plasmon lies under 5 eV.", "At 633 nm, by axis, ε is −4.2 + 7.4i across c and 1.4 + 10i along c. Depending on the polarisation, it reflects 53% across c and 40% along c, a contrast of 13 points.", "Between 0.5 and 5 eV, a small sphere of it in water absorbs with its most prominent peak at 2.10 eV, where its cross-section for each volume is 28 μm² per μm³ and ε is −1.8 + 6.2i for the polarisation that absorbs most. By 5 eV that cross-section has risen further, to 56. The sphere's plasmon needs ε₁ near −3.5 and a small ε₂.", "From 5.75 eV to 6.95 eV, ε₁ is negative for one polarisation and positive for another, and that is the widest of several such stretches. But to count as hyperbolic it has to be larger in size than ε₂ in both, and no such range is 0.05 eV wide. Within that stretch it comes nearest at 6.04 eV, where ε is −1.4 + 6.4i across c and 0.66 + 6.3i along c."]}, "run_times": {"this_property": ["r²SCAN single point with independent-particle optics (4 atoms, 675 k-points, 80 bands, k·p interpolation between the k-points): 43 s on 4 vCPUs (AMD EPYC)."]}}